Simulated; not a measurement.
{"series": "Ions by the loss of X from SiI3X, in the gas", "what_changes": "the ligand X", "about": "These values are gathered from the members' own records, and the series may have further members that aren't given here. A pair of members is compared in the methods that have both. The methods disagree on it if two put it in opposite orders, each by more than any stated margin, and it's otherwise too close to tell if one is within that margin. Signs are counted likewise. A percentage is null where the mean size is within the margin. Agreement between methods doesn't show that they're right.", "quantities": [{"quantity": "the threshold at 0 K of dissociative attachment, with the electron on what is lost, in eV", "methods_and_checks": ["A threshold is the least energy that an electron has to bring for the parts at rest, with no barrier or resonance calculated, and a negative one means that the step gives out energy. Single points in PySCF, in a triple-zeta basis with diffuse functions (quadruple zeta for CCSD(T)), on ωB97X-D3(BJ) structures, with a shared spin–orbit shift and, unless the value is vertical, zero-point energy. A member may never have been made. Each ion has the lowest form that any start reached. Other isomers weren't searched for, and may lie lower. Thresholds of attachment aren't checked against measurements."], "members": [{"member": "e⁻ + SiMeI3 → SiI3 + CH3⁻ (X = Me)", "ωB97M-V": 3.65, "PBE0-D3(BJ)": 3.56, "r²SCAN-D4": 3.41, "B2GP-PLYP-D3(BJ)": 3.57, "CCSD(T)": 3.56}, {"member": "e⁻ + SiFI3 → SiI3 + F⁻ (X = F)", "ωB97M-V": 2.85, "PBE0-D3(BJ)": 2.65, "r²SCAN-D4": 2.69, "B2GP-PLYP-D3(BJ)": 2.69, "CCSD(T)": 2.82}, {"member": "e⁻ + SiClI3 → SiI3 + Cl⁻ (X = Cl)", "ωB97M-V": 0.77, "PBE0-D3(BJ)": 0.66, "r²SCAN-D4": 0.57, "B2GP-PLYP-D3(BJ)": 0.7, "CCSD(T)": 0.73}, {"member": "e⁻ + SiBrI3 → SiI3 + Br⁻ (X = Br)", "ωB97M-V": 0.33, "PBE0-D3(BJ)": 0.24, "r²SCAN-D4": 0.13, "B2GP-PLYP-D3(BJ)": 0.29, "CCSD(T)": 0.27}, {"member": "e⁻ + SiI4 → SiI3 + I⁻ (X = I)", "ωB97M-V": -0.15, "PBE0-D3(BJ)": -0.19, "r²SCAN-D4": -0.35, "B2GP-PLYP-D3(BJ)": -0.12, "CCSD(T)": -0.21}], "agreement": {"margin": 0.05, "all methods": {"on_each_member's_sign": {"agree": 5, "disagree": 0}, "on_each_pair's_order": {"agree": 10, "disagree": 0}}, "PBE0-D3(BJ) against ωB97M-V": {"on_each_member's_sign": {"agree": 5, "disagree": 0}, "on_each_pair's_order": {"agree": 10, "disagree": 0}, "mean_difference": -0.106, "mean_absolute_difference_as_percent_of_the_mean_size": 6.8, "mean_absolute_difference_in_changes_between_members_as_percent_of_their_mean_size": 3.4}, "r²SCAN-D4 against ωB97M-V": {"on_each_member's_sign": {"agree": 5, "disagree": 0}, "on_each_pair's_order": {"agree": 10, "disagree": 0}, "mean_difference": -0.2, "mean_absolute_difference_as_percent_of_the_mean_size": 12.9, "mean_absolute_difference_in_changes_between_members_as_percent_of_their_mean_size": 1.6}, "B2GP-PLYP-D3(BJ) against ωB97M-V": {"on_each_member's_sign": {"agree": 5, "disagree": 0}, "on_each_pair's_order": {"agree": 10, "disagree": 0}, "mean_difference": -0.064, "mean_absolute_difference_as_percent_of_the_mean_size": 4.9, "mean_absolute_difference_in_changes_between_members_as_percent_of_their_mean_size": 4.2}, "CCSD(T) against ωB97M-V": {"on_each_member's_sign": {"agree": 5, "disagree": 0}, "on_each_pair's_order": {"agree": 10, "disagree": 0}, "mean_difference": -0.056, "mean_absolute_difference_as_percent_of_the_mean_size": 3.6, "mean_absolute_difference_in_changes_between_members_as_percent_of_their_mean_size": 1.4}}}, {"quantity": "the threshold at 0 K of dissociative ionisation, in eV", "methods_and_checks": ["A threshold is the least energy that an electron has to bring for the parts at rest, with no barrier or resonance calculated, and a negative one means that the step gives out energy. Single points in PySCF, in a triple-zeta basis with diffuse functions (quadruple zeta for CCSD(T)), on ωB97X-D3(BJ) structures, with a shared spin–orbit shift and, unless the value is vertical, zero-point energy. A member may never have been made. Each ion has the lowest form that any start reached. Other isomers weren't searched for, and may lie lower. The check that follows covers only the members that are marked as within it. On 16 measured thresholds of dissociative ionisation (of halomethanes, three hydrides and three carbonyls), ωB97M-V is off by a mean of 0.25 eV (2.1%), which passes the limit of 3% that was set beforehand, as do its trends."], "members": [{"member": "e⁻ + SiMeI3 → SiI3⁺ + CH3 + 2 e⁻ (X = Me)", "ωB97M-V": 10.92, "PBE0-D3(BJ)": 10.78, "r²SCAN-D4": 10.59, "B2GP-PLYP-D3(BJ)": 10.7, "CCSD(T)": 10.81}, {"member": "e⁻ + SiFI3 → SiI3⁺ + F + 2 e⁻ (X = F)", "ωB97M-V": 13.4, "PBE0-D3(BJ)": 13.17, "r²SCAN-D4": 13.28, "B2GP-PLYP-D3(BJ)": 13.22, "CCSD(T)": 13.36}, {"member": "e⁻ + SiClI3 → SiI3⁺ + Cl + 2 e⁻ (X = Cl)", "ωB97M-V": 11.58, "PBE0-D3(BJ)": 11.47, "r²SCAN-D4": 11.45, "B2GP-PLYP-D3(BJ)": 11.38, "CCSD(T)": 11.46}, {"member": "e⁻ + SiBrI3 → SiI3⁺ + Br + 2 e⁻ (X = Br)", "ωB97M-V": 10.78, "PBE0-D3(BJ)": 10.8, "r²SCAN-D4": 10.76, "B2GP-PLYP-D3(BJ)": 10.7, "CCSD(T)": 10.73}, {"member": "e⁻ + SiI4 → SiI3⁺ + I + 2 e⁻ (X = I)", "ωB97M-V": 10.0, "PBE0-D3(BJ)": 10.07, "r²SCAN-D4": 9.96, "B2GP-PLYP-D3(BJ)": 9.96, "CCSD(T)": 9.93}], "agreement": {"margin": 0.05, "all methods": {"on_each_member's_sign": {"agree": 5, "disagree": 0}, "on_each_pair's_order": {"agree": 9, "disagree": 1}}, "PBE0-D3(BJ) against ωB97M-V": {"on_each_member's_sign": {"agree": 5, "disagree": 0}, "on_each_pair's_order": {"agree": 9, "disagree": 0, "too_close_to_tell": 1}, "mean_difference": -0.078, "mean_absolute_difference_as_percent_of_the_mean_size": 1.0, "mean_absolute_difference_in_changes_between_members_as_percent_of_their_mean_size": 10.0}, "r²SCAN-D4 against ωB97M-V": {"on_each_member's_sign": {"agree": 5, "disagree": 0}, "on_each_pair's_order": {"agree": 9, "disagree": 1}, "mean_difference": -0.128, "mean_absolute_difference_as_percent_of_the_mean_size": 1.1, "mean_absolute_difference_in_changes_between_members_as_percent_of_their_mean_size": 9.3}, "B2GP-PLYP-D3(BJ) against ωB97M-V": {"on_each_member's_sign": {"agree": 5, "disagree": 0}, "on_each_pair's_order": {"agree": 9, "disagree": 0, "too_close_to_tell": 1}, "mean_difference": -0.144, "mean_absolute_difference_as_percent_of_the_mean_size": 1.3, "mean_absolute_difference_in_changes_between_members_as_percent_of_their_mean_size": 6.3}, "CCSD(T) against ωB97M-V": {"on_each_member's_sign": {"agree": 5, "disagree": 0}, "on_each_pair's_order": {"agree": 10, "disagree": 0}, "mean_difference": -0.078, "mean_absolute_difference_as_percent_of_the_mean_size": 0.7, "mean_absolute_difference_in_changes_between_members_as_percent_of_their_mean_size": 2.9}}}, {"quantity": "the threshold at 0 K of dissociative attachment, with the electron on what remains, in eV", "methods_and_checks": ["A threshold is the least energy that an electron has to bring for the parts at rest, with no barrier or resonance calculated, and a negative one means that the step gives out energy. Single points in PySCF, in a triple-zeta basis with diffuse functions (quadruple zeta for CCSD(T)), on ωB97X-D3(BJ) structures, with a shared spin–orbit shift and, unless the value is vertical, zero-point energy. A member may never have been made. Each ion has the lowest form that any start reached. Other isomers weren't searched for, and may lie lower. Thresholds of attachment aren't checked against measurements."], "members": [{"member": "e⁻ + SiMeI3 → SiI3⁻ + CH3 (X = Me)", "ωB97M-V": 0.35, "PBE0-D3(BJ)": 0.36, "r²SCAN-D4": 0.24, "B2GP-PLYP-D3(BJ)": 0.37, "CCSD(T)": 0.36}, {"member": "e⁻ + SiFI3 → SiI3⁻ + F (X = F)", "ωB97M-V": 2.83, "PBE0-D3(BJ)": 2.75, "r²SCAN-D4": 2.93, "B2GP-PLYP-D3(BJ)": 2.89, "CCSD(T)": 2.91}, {"member": "e⁻ + SiClI3 → SiI3⁻ + Cl (X = Cl)", "ωB97M-V": 1.01, "PBE0-D3(BJ)": 1.06, "r²SCAN-D4": 1.1, "B2GP-PLYP-D3(BJ)": 1.05, "CCSD(T)": 1.01}, {"member": "e⁻ + SiBrI3 → SiI3⁻ + Br (X = Br)", "ωB97M-V": 0.22, "PBE0-D3(BJ)": 0.38, "r²SCAN-D4": 0.42, "B2GP-PLYP-D3(BJ)": 0.37, "CCSD(T)": 0.28}, {"member": "e⁻ + SiI4 → SiI3⁻ + I (X = I)", "ωB97M-V": -0.57, "PBE0-D3(BJ)": -0.35, "r²SCAN-D4": -0.39, "B2GP-PLYP-D3(BJ)": -0.37, "CCSD(T)": -0.52}], "agreement": {"margin": 0.05, "all methods": {"on_each_member's_sign": {"agree": 5, "disagree": 0}, "on_each_pair's_order": {"agree": 9, "disagree": 1}}, "PBE0-D3(BJ) against ωB97M-V": {"on_each_member's_sign": {"agree": 5, "disagree": 0}, "on_each_pair's_order": {"agree": 9, "disagree": 0, "too_close_to_tell": 1}, "mean_difference": 0.072, "mean_absolute_difference_as_percent_of_the_mean_size": 10.4, "mean_absolute_difference_in_changes_between_members_as_percent_of_their_mean_size": 9.9}, "r²SCAN-D4 against ωB97M-V": {"on_each_member's_sign": {"agree": 5, "disagree": 0}, "on_each_pair's_order": {"agree": 9, "disagree": 1}, "mean_difference": 0.092, "mean_absolute_difference_as_percent_of_the_mean_size": 13.7, "mean_absolute_difference_in_changes_between_members_as_percent_of_their_mean_size": 9.4}, "B2GP-PLYP-D3(BJ) against ωB97M-V": {"on_each_member's_sign": {"agree": 5, "disagree": 0}, "on_each_pair's_order": {"agree": 9, "disagree": 0, "too_close_to_tell": 1}, "mean_difference": 0.094, "mean_absolute_difference_as_percent_of_the_mean_size": 9.4, "mean_absolute_difference_in_changes_between_members_as_percent_of_their_mean_size": 6.2}, "CCSD(T) against ωB97M-V": {"on_each_member's_sign": {"agree": 5, "disagree": 0}, "on_each_pair's_order": {"agree": 10, "disagree": 0}, "mean_difference": 0.04, "mean_absolute_difference_as_percent_of_the_mean_size": 4.0, "mean_absolute_difference_in_changes_between_members_as_percent_of_their_mean_size": 2.8}}}]}